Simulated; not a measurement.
{"formula": "Rb2TlInBr4", "space_group": "P2/m", "property": "effective masses", "method": {"name": "r²SCAN+rVV10 without spin–orbit coupling or phonons, as the bare bands' conductivity masses, averaged over each edge's carriers at 300 K", "program": "The DFT code and BoltzTraP2 26.3.1", "known_error": "We have no test on bands as narrow as its holes', whose masses depend strongly on the functional, and whose real carriers often hop as small polarons, while in our tests the electrons' masses of 12 semiconductors were 8% off HSE06's."}, "notes": ["A carrier's mass is the harmonic mean over directions.", "The distance to the next band is the least at one k-point, among the states within 0.1 eV of the edge.", "Spin–orbit coupling on its heavy atoms can change the masses markedly.", "Coordinates of k are in the reciprocal axes of the conventional cell.", "The remaining notes are on the crystal's structure and ground state.", "Without spin–orbit coupling, the gap in r²SCAN+rVV10 of a halide of Tl or Pb is typically about 10% too narrow.", "With spin–orbit coupling a gap in r²SCAN+rVV10 is usually too narrow, so it needn't be nearer the real one than the gap without."], "structure": {"cell": {"a": 8.218, "b": 4.759, "c": 8.238, "beta": 109.54}, "sites": [["Rb", "1a", 0, 0, 0], ["Rb", "1f", 0, 0.5, 0.5], ["Tl", "1e", 0.5, 0.5, 0], ["In", "1g", 0.5, 0, 0.5], ["Br", "2m", 0.2574, 0, 0.7518], ["Br", "2n", 0.2579, 0.5, 0.2533]], "relaxed_in": "r²SCAN+rVV10", "starting_structure": "a calculated one from the Alexandria database"}, "values": {"electron_mass_mₑ": 0.46, "electron_masses_by_direction_mₑ": {"along b": 0.4, "along c": 0.4, "normal to the bc plane": 0.69}, "electron_density_of_states_mass_mₑ": 0.46, "effective_density_of_conduction_states_at_300_K_per_cm3": 7.8e+18, "conduction_bottom_at": "zone-boundary point k = (0.5, 0, 0)", "distance_to_the_next_conduction_band_eV": 0.67, "hole_mass_mₑ": 4.8, "hole_masses_by_direction_mₑ": {"at 9° from [10−1]": 4.3, "along b": 4.4, "at 9° from [101]": 5.8}, "hole_density_of_states_mass_mₑ": 9.0, "effective_density_of_valence_states_at_300_K_per_cm3": 6.8e+20, "valence_top_at": "zone-boundary point k = (0.5, 0.5, 0)", "distance_to_the_next_valence_band_eV": 0.61}, "ground_state": {"method": "r²SCAN+rVV10", "program": "dft", "energy_above_hull_meV_per_atom": 42, "magnetic_order": "none"}, "run_times": {"this_property": ["r²SCAN+rVV10 single point with band energies (8 atoms, 32 k-points, bands at 52 k-points): 18 s on 4 vCPUs (Intel Xeon).", "r²SCAN+rVV10 single point with band energies, 5 runs (8 atoms, 32 k-points): from 7 s (bands at 320 k-points) to 12 s (bands at 106 k-points) on 16 vCPUs, summing to 48 s.", "BoltzTraP2, band interpolation and Boltzmann transport (8 atoms, 2 bands, 668 irreducible k-points): 15 s on 4 vCPUs (AMD EPYC).", "Together these used 15 vCPU-minutes."]}}